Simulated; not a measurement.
{"series": "Guests as interstitials at the coincidence interface of RhAl(110) with O-terminated α-quartz SiO2(0001)", "what_changes": "the guest", "about": "These values are gathered from the members' own records, and the series may have further members that aren't given here. A pair of members is compared in the methods that have both. The methods disagree on it if two put it in opposite orders, each by more than any stated margin, and it's otherwise too close to tell if one is within that margin. Signs are counted likewise. A percentage is null where the mean size is within the margin. Agreement between methods doesn't show that they're right.", "quantities": [{"quantity": "segregation energy, in eV: the guest's lowest form at the interface less its lowest in the bulk, so negative where it's bound", "methods_and_checks": [{"for": ["H as an interstitial", "C as an interstitial", "N as an interstitial"], "about": "r²SCAN relaxations, from a learned potential's search, with the other methods as single points on those structures, scaled to their own lattices. They're at 0 K, with one guest in a small periodic cell. A guest is kept to its named sort of site, in the bulk too, though it may prefer another. In our tests on 6 cases at interfaces, twice the area moved the lowest segregation energy by 0.04 eV on average (8% of the mean size, and at most 0.11 eV), and the change in the work of separation by 0.07 eV on average (8% of the mean size, and at most 0.18 eV). Harder searches on other potentials found a form over 0.05 eV lower, in the bulk or at the interface, in none of 20 random cases, and on the faces in 4 of 20. None of those tests had a compound wire or SiO2. An added guest in a conducting compound has many forms. Too few measurements could be compared to pass or fail our segregation energies at interfaces. Against the only one, a loosely measured enthalpy at Al's interface with Al₂O₃, r²SCAN bound the guest too weakly, by 57% of the measured size."}, {"for": ["B as an interstitial", "O as an interstitial"], "about": "r²SCAN relaxations, from a learned potential's search, with the other methods as single points on those structures, scaled to their own lattices. They're at 0 K, with one guest in a small periodic cell. A guest is kept to its named sort of site, in the bulk too, though it may prefer another. In our tests on 6 cases at interfaces, twice the area moved the lowest segregation energy by 0.04 eV on average (8% of the mean size, and at most 0.11 eV), and the change in the work of separation by 0.07 eV on average (8% of the mean size, and at most 0.18 eV). Harder searches on other potentials found a form over 0.05 eV lower, in the bulk or at the interface, in none of 20 random cases, and on the faces in 4 of 20. None of those tests had a compound wire or SiO2. An added guest in a conducting compound has many forms. The perfect crystal's energy, from which a segregation energy counts, is corrected to a cell of 432 sites, by r²SCAN's change there, in every method. Too few measurements could be compared to pass or fail our segregation energies at interfaces. Against the only one, a loosely measured enthalpy at Al's interface with Al₂O₃, r²SCAN bound the guest too weakly, by 57% of the measured size."}], "members": [{"member": "H as an interstitial", "r²SCAN": -2.07, "PBEsol": -1.99, "RPBE": -1.82}, {"member": "B as an interstitial", "note": "Some forms at the interface were set aside, since their host stayed below the clean cell's energy without the guest. So that cell isn't its own lowest form. In PBEsol, at the interface, there's no value. Another form or spin state lies over 0.05 eV below r²SCAN's lowest there, in that method.", "r²SCAN": -5.1, "RPBE": -4.56}, {"member": "C as an interstitial", "r²SCAN": -4.1, "PBEsol": -3.94, "RPBE": -3.61}, {"member": "N as an interstitial", "r²SCAN": -3.23, "PBEsol": -3.26, "RPBE": -2.93}, {"member": "O as an interstitial", "r²SCAN": -2.76, "PBEsol": -2.58, "RPBE": -2.32}], "agreement": {"margin": 0.05, "all methods": {"on_each_member's_sign": {"agree": 5, "disagree": 0}, "on_each_pair's_order": {"agree": 10, "disagree": 0}}, "RPBE against r²SCAN": {"on_each_member's_sign": {"agree": 5, "disagree": 0}, "on_each_pair's_order": {"agree": 10, "disagree": 0}, "mean_difference": 0.404, "mean_absolute_difference_as_percent_of_the_mean_size": 11.7, "mean_absolute_difference_in_changes_between_members_as_percent_of_their_mean_size": 10.4}, "PBEsol against r²SCAN": {"on_each_member's_sign": {"agree": 4, "disagree": 0}, "on_each_pair's_order": {"agree": 6, "disagree": 0}, "mean_difference": 0.0975, "mean_absolute_difference_as_percent_of_the_mean_size": 3.7, "mean_absolute_difference_in_changes_between_members_as_percent_of_their_mean_size": 10.8}}}, {"quantity": "change in the ideal work of separation, in eV for each guest, when the interface is parted into two free faces, with the guest on the face of the wire", "methods_and_checks": ["r²SCAN relaxations, from a learned potential's search, with the other methods as single points on those structures, scaled to their own lattices. They're at 0 K, with one guest in a small periodic cell. A guest is kept to its named sort of site, in the bulk too, though it may prefer another. In our tests on 6 cases at interfaces, twice the area moved the lowest segregation energy by 0.04 eV on average (8% of the mean size, and at most 0.11 eV), and the change in the work of separation by 0.07 eV on average (8% of the mean size, and at most 0.18 eV). Harder searches on other potentials found a form over 0.05 eV lower, in the bulk or at the interface, in none of 20 random cases, and on the faces in 4 of 20. None of those tests had a compound wire or SiO2. An added guest in a conducting compound has many forms. This sort missed its lab check, of the sign of a guest's effect on adhesion. With the guest in the lowest form that counted on either face, r²SCAN (in some cases r²SCAN+rVV10) had the right sign in 12 of 13 cases where it lowers a measured adhesion, and in 6 of 11 where it raises one (3 of 11 before we found values on oxides' faces unsound, and stopped counting them). With the guest kept on the wire's face those were 9 of 13 and 9 of 11. Most of the measurements are loose, and a bare face can be far more reactive than a real one."], "members": [{"member": "H as an interstitial", "note": "In r²SCAN, PBEsol and RPBE, on the faces, the cell without the guest is magnetic, and the guest can change its moments. The clean RhAl parts more easily within itself, so this isn't where the joint would break, and its own atoms may also gain by staying on the other face. So its faces are metastable, and the value of a guest that disturbs them is unsure by up to about 2.0 eV. The bare oxygen-rich face is far more reactive than a real one, and the lowest way of pairing its oxygens wasn't searched for.", "r²SCAN": -0.11, "PBEsol": -0.11, "RPBE": -0.14}, {"member": "B as an interstitial", "note": "Some forms at the interface were set aside, since their host stayed below the clean cell's energy without the guest. So that cell isn't its own lowest form. In PBEsol, at the interface, there's no value. Another form or spin state lies over 0.05 eV below r²SCAN's lowest there, in that method. Relaxed again without the guest, the host of the form on the RhAl ends in another form, 0.55 eV below the clean parted cell in r²SCAN. The guest's energies there count from that host. If it takes that form only once the guest has gone, they're too high by as much. In r²SCAN, PBEsol and RPBE, on the faces, the cell without the guest is magnetic, and the guest can change its moments. The clean RhAl parts more easily within itself, so this isn't where the joint would break, and its own atoms may also gain by staying on the other face. So its faces are metastable, and the value of a guest that disturbs them is unsure by up to about 2.0 eV. The bare oxygen-rich face is far more reactive than a real one, and the lowest way of pairing its oxygens wasn't searched for.", "r²SCAN": 0.52, "RPBE": 0.57}, {"member": "C as an interstitial", "note": "In r²SCAN, PBEsol and RPBE, on the faces, the cell without the guest is magnetic, and the guest can change its moments. The clean RhAl parts more easily within itself, so this isn't where the joint would break, and its own atoms may also gain by staying on the other face. So its faces are metastable, and the value of a guest that disturbs them is unsure by up to about 2.0 eV. The bare oxygen-rich face is far more reactive than a real one, and the lowest way of pairing its oxygens wasn't searched for.", "r²SCAN": 0.23, "PBEsol": 0.23, "RPBE": 0.12}, {"member": "N as an interstitial", "note": "In r²SCAN, PBEsol and RPBE, on the faces, the cell without the guest is magnetic, and the guest can change its moments. The clean RhAl parts more easily within itself, so this isn't where the joint would break, and its own atoms may also gain by staying on the other face. So its faces are metastable, and the value of a guest that disturbs them is unsure by up to about 2.0 eV. The bare oxygen-rich face is far more reactive than a real one, and the lowest way of pairing its oxygens wasn't searched for.", "r²SCAN": -0.19, "PBEsol": 0.03, "RPBE": -0.23}, {"member": "O as an interstitial", "note": "In r²SCAN, PBEsol and RPBE, on the faces, the cell without the guest is magnetic, and the guest can change its moments. The clean RhAl parts more easily within itself, so this isn't where the joint would break, and its own atoms may also gain by staying on the other face. So its faces are metastable, and the value of a guest that disturbs them is unsure by up to about 2.0 eV. The bare oxygen-rich face is far more reactive than a real one, and the lowest way of pairing its oxygens wasn't searched for.", "r²SCAN": -1.76, "PBEsol": -1.77, "RPBE": -2.0}], "agreement": {"margin": 0.05, "all methods": {"on_each_member's_sign": {"agree": 4, "disagree": 0, "too_close_to_tell": 1}, "on_each_pair's_order": {"agree": 9, "disagree": 1}}, "RPBE against r²SCAN": {"on_each_member's_sign": {"agree": 5, "disagree": 0}, "on_each_pair's_order": {"agree": 10, "disagree": 0}, "mean_difference": -0.074, "mean_absolute_difference_as_percent_of_the_mean_size": 16.7, "mean_absolute_difference_in_changes_between_members_as_percent_of_their_mean_size": 13.3}, "PBEsol against r²SCAN": {"on_each_member's_sign": {"agree": 3, "disagree": 0, "too_close_to_tell": 1}, "on_each_pair's_order": {"agree": 5, "disagree": 1}, "mean_difference": 0.0525, "mean_absolute_difference_as_percent_of_the_mean_size": 10.0, "mean_absolute_difference_in_changes_between_members_as_percent_of_their_mean_size": 11.4}}}]}